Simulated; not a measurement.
{"formula": "K4EuSi3O9", "space_group": "Ama2", "property": "electric field gradients and quadrupole couplings", "method": {"name": "r²SCAN", "program": "dft", "known_error": "In our tests on 74 crystals, none a known magnet or with a U, 83 quadrupole couplings lay typically 10% from the measured ones, but small ones can be far off, and in four salts with nearly degenerate d orbitals Fe's Mössbauer splittings were mostly 1.6 to 3 times too large."}, "notes": ["The gradients are for atoms at rest. Vzz is the tensor's principal value of largest size. A coupling is the size of eQVzz/h, for the isotope's tabulated quadrupole moment Q (Stone, IAEA, INDC(NDS)-0833, 2021). A site's number counts its element's sites in the structure's order.", "Spin–orbit coupling is left out, which can move the gradients at and beside Eu. In our tests it moved some heavy elements' by next to nothing, and Bi's in Bi₂Se₃ by over half.", "We haven't compared a gradient at Eu with measurement, so the known error doesn't cover it.", "The gradients are those of the magnetic state, whose order, uneven filling of the orbitals or slight distortion can give a site a gradient or an asymmetry that the structure's symmetry forbids. Where it makes a site's atoms differ, the largest is given. An NQR line leaves out the hyperfine field of that order, which would split it.", "The remaining notes are on the crystal's structure and ground state.", "r²SCAN can make the volume of a compound of divalent Eu 5% too small.", "r²SCAN puts europium's filled 4f states too high, so the real gap may be much wider than r²SCAN's.", "r²SCAN can choose the wrong magnetic order, or give one to a crystal that really has none."], "caution": "Some of these results are doubtful; see the notes after them.", "structure": {"cell": {"a": 10.996, "b": 7.935, "c": 11.912}, "sites": [["K", "4a", 0, 0, 0], ["K", "4a", 0, 0, 0.4423], ["K", "4b", 0.25, 0.0535, 0.6552], ["K", "4b", 0.25, 0.2236, 0.947], ["Eu", "4b", 0.25, 0.4902, 0.7083], ["Si", "4b", 0.25, 0.2752, 0.4079], ["Si", "8c", 0.0316, 0.3055, 0.2294], ["O", "4a", 0, 0, 0.6839], ["O", "4b", 0.25, 0.0733, 0.4187], ["O", "4b", 0.25, 0.3774, 0.5233], ["O", "8c", 0.0899, 0.2817, 0.7759], ["O", "8c", 0.1039, 0.2144, 0.1301], ["O", "8c", 0.1286, 0.3385, 0.3357]], "relaxed_in": "r²SCAN", "starting_structure": "a guess, made by putting other elements into another crystal's structure, and relaxing or resizing it with learned potentials"}, "values": {"sites": {"K1": {"Vzz_1e21_V_per_m2": -0.8, "asymmetry": 0.81, "Vzz_axis": "along c", "isotope": "39K", "quadrupole_coupling_size_MHz": 1.17, "highest_NQR_line_MHz": 0.648}, "K2": {"Vzz_1e21_V_per_m2": 1.95, "asymmetry": 0.12, "Vzz_axis": "along b", "isotope": "39K", "quadrupole_coupling_size_MHz": 2.85, "highest_NQR_line_MHz": 1.43}, "K3": {"Vzz_1e21_V_per_m2": -0.82, "asymmetry": 0.41, "Vzz_axis": "along a (towards a neighbouring O)", "isotope": "39K", "quadrupole_coupling_size_MHz": 1.19, "highest_NQR_line_MHz": 0.612}, "K4": {"Vzz_1e21_V_per_m2": -3.24, "asymmetry": 0.25, "Vzz_axis": "at 39° to its shortest bond (to O)", "isotope": "39K", "quadrupole_coupling_size_MHz": 4.73, "highest_NQR_line_MHz": 2.39}, "Eu": {"Vzz_1e21_V_per_m2": -10.3, "asymmetry": 0.29, "isotope": "151Eu", "quadrupole_coupling_size_MHz": 225, "highest_NQR_line_MHz": 66.5}, "Si1": {"Vzz_1e21_V_per_m2": -4.08, "asymmetry": 0.65}, "Si2": {"Vzz_1e21_V_per_m2": -4.71, "asymmetry": 0.64}, "O1": {"Vzz_1e21_V_per_m2": 8.04, "asymmetry": 0.26, "isotope": "17O", "quadrupole_coupling_size_MHz": 4.98, "highest_NQR_line_MHz": 1.47}, "O2": {"Vzz_1e21_V_per_m2": 3.97, "asymmetry": 0.07, "isotope": "17O", "quadrupole_coupling_size_MHz": 2.46, "highest_NQR_line_MHz": 0.737}, "O3": {"Vzz_1e21_V_per_m2": 3.49, "asymmetry": 0.03, "isotope": "17O", "quadrupole_coupling_size_MHz": 2.16, "highest_NQR_line_MHz": 0.649}, "O4": {"Vzz_1e21_V_per_m2": 3.97, "asymmetry": 0.08, "isotope": "17O", "quadrupole_coupling_size_MHz": 2.46, "highest_NQR_line_MHz": 0.736}, "O5": {"Vzz_1e21_V_per_m2": 3.78, "asymmetry": 0.53, "isotope": "17O", "quadrupole_coupling_size_MHz": 2.34, "highest_NQR_line_MHz": 0.669}, "O6": {"Vzz_1e21_V_per_m2": 8.38, "asymmetry": 0.14, "isotope": "17O", "quadrupole_coupling_size_MHz": 5.19, "highest_NQR_line_MHz": 1.55}}}, "ground_state": {"method": "r²SCAN", "program": "dft", "energy_above_hull_meV_per_atom": 0, "magnetic_order": "ferromagnetic", "kind_of_order_is_decided_in_this_method": false}, "notes_on_the_results": {"notes": ["Where the asymmetry is near 1, Vzz's sign and axis say little.", "The remaining notes are on the crystal's structure and ground state.", "The magnetic order is undecided, since the lowest states are too close to rank with confidence."]}, "run_times": {"this_property": ["r²SCAN single point with electric field gradients (34 atoms, 96 k-points, spin-polarised): 2.8 min on 16 vCPUs (Intel Xeon)."]}}